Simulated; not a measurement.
{"formula": "C28H22Cl2N2", "space_group": "P-1", "property": "electric field gradients and quadrupole couplings", "method": {"name": "r²SCAN+rVV10", "program": "dft", "known_error": "In our tests on 74 crystals, 83 quadrupole couplings of various elements lay typically 10% from the measured ones, and within 25% four times in five, though small ones can be far off."}, "notes": ["The gradients are for atoms at rest. Vzz is the tensor's principal value of largest size. A coupling is the size of eQVzz/h, for the isotope's tabulated quadrupole moment Q (Stone, IAEA, INDC(NDS)-0833, 2021). A site's number counts its element's sites in the structure's order.", "Our tests had no ²H, and no ¹⁴N in a molecule. Where water or a CH₃, NH₃ or NH₄ group turns, a measured coupling is an average, and can be far smaller."], "caution": "Some of these results are doubtful; see the notes after them.", "values": {"sites": {"C1": {"Vzz_1e21_V_per_m2": 3.06, "asymmetry": 0.23}, "C2": {"Vzz_1e21_V_per_m2": 2.62, "asymmetry": 0.14}, "C3": {"Vzz_1e21_V_per_m2": -3.55, "asymmetry": 0.73}, "C4": {"Vzz_1e21_V_per_m2": 3.14, "asymmetry": 0.31}, "C5": {"Vzz_1e21_V_per_m2": 3.2, "asymmetry": 0.12}, "C6": {"Vzz_1e21_V_per_m2": 2.64, "asymmetry": 0.12}, "C7": {"Vzz_1e21_V_per_m2": -3.26, "asymmetry": 0.87}, "C8": {"Vzz_1e21_V_per_m2": 2.36, "asymmetry": 0.31}, "C9": {"Vzz_1e21_V_per_m2": 2.93, "asymmetry": 0.25}, "C10": {"Vzz_1e21_V_per_m2": 2.78, "asymmetry": 0.34}, "C11": {"Vzz_1e21_V_per_m2": 4.01, "asymmetry": 0.1}, "C12": {"Vzz_1e21_V_per_m2": 2.78, "asymmetry": 0.18}, "C13": {"Vzz_1e21_V_per_m2": 3.03, "asymmetry": 0.37}, "C14": {"Vzz_1e21_V_per_m2": 2.21, "asymmetry": 0.67}, "H1": {"Vzz_1e21_V_per_m2": 2.9, "asymmetry": 0.05, "isotope": "2H", "quadrupole_coupling_size_MHz": 0.2, "highest_NQR_line_MHz": 0.153}, "H2": {"Vzz_1e21_V_per_m2": 2.85, "asymmetry": 0.05, "isotope": "2H", "quadrupole_coupling_size_MHz": 0.197, "highest_NQR_line_MHz": 0.15}, "H3": {"Vzz_1e21_V_per_m2": 2.03, "asymmetry": 0.18, "isotope": "2H", "quadrupole_coupling_size_MHz": 0.141, "highest_NQR_line_MHz": 0.112}, "H4": {"Vzz_1e21_V_per_m2": 2.76, "asymmetry": 0.11, "isotope": "2H", "quadrupole_coupling_size_MHz": 0.191, "highest_NQR_line_MHz": 0.148}, "H5": {"Vzz_1e21_V_per_m2": 2.51, "asymmetry": 0.1, "isotope": "2H", "quadrupole_coupling_size_MHz": 0.174, "highest_NQR_line_MHz": 0.134}, "H6": {"Vzz_1e21_V_per_m2": 2.71, "asymmetry": 0.07, "isotope": "2H", "quadrupole_coupling_size_MHz": 0.187, "highest_NQR_line_MHz": 0.144}, "H7": {"Vzz_1e21_V_per_m2": 2.81, "asymmetry": 0.07, "isotope": "2H", "quadrupole_coupling_size_MHz": 0.194, "highest_NQR_line_MHz": 0.149}, "H8": {"Vzz_1e21_V_per_m2": 2.92, "asymmetry": 0.06, "isotope": "2H", "quadrupole_coupling_size_MHz": 0.202, "highest_NQR_line_MHz": 0.155}, "H9": {"Vzz_1e21_V_per_m2": 2.94, "asymmetry": 0.07, "isotope": "2H", "quadrupole_coupling_size_MHz": 0.203, "highest_NQR_line_MHz": 0.156}, "H10": {"Vzz_1e21_V_per_m2": 2.74, "asymmetry": 0.04, "isotope": "2H", "quadrupole_coupling_size_MHz": 0.189, "highest_NQR_line_MHz": 0.144}, "H11": {"Vzz_1e21_V_per_m2": 2.78, "asymmetry": 0.08, "isotope": "2H", "quadrupole_coupling_size_MHz": 0.192, "highest_NQR_line_MHz": 0.148}, "N": {"Vzz_1e21_V_per_m2": 1.99, "asymmetry": 0.94, "isotope": "14N", "quadrupole_coupling_size_MHz": 0.984, "highest_NQR_line_MHz": 0.969}, "Cl": {"Vzz_1e21_V_per_m2": 3.08, "asymmetry": 0.11, "Vzz_axis": "towards a neighbouring H", "isotope": "35Cl", "quadrupole_coupling_size_MHz": 6.08, "highest_NQR_line_MHz": 3.05}}}, "structure": {"cell": {"a": 4.879, "b": 8.049, "c": 13.5, "alpha": 88.99, "beta": 89.2, "gamma": 80.73}, "sites": [["C", "2i", 0.0422, 0.363, 0.163], ["C", "2i", 0.0562, 0.8849, 0.9217], ["C", "2i", 0.0453, 0.2457, 0.5801], ["C", "2i", 0.0994, 0.7698, 0.8422], ["C", "2i", 0.1331, 0.6138, 0.3884], ["C", "2i", 0.1379, 0.1433, 0.0009], ["C", "2i", 0.1886, 0.9295, 0.3186], ["C", "2i", 0.191, 0.0284, 0.9219], ["C", "2i", 0.2408, 0.3871, 0.0895], ["C", "2i", 0.2869, 0.2801, 0.0114], ["C", "2i", 0.3407, 0.633, 0.3201], ["C", "2i", 0.3712, 0.7924, 0.282], ["C", "2i", 0.3889, 0.0475, 0.8422], ["C", "2i", 0.4207, 0.1913, 0.7941], ["H", "2i", 0.0092, 0.445, 0.2263], ["H", "2i", 0.1116, 0.4895, 0.4161], ["H", "2i", 0.1553, -0.0137, 0.598], ["H", "2i", 0.1946, 0.0591, 0.2976], ["H", "2i", 0.216, 0.247, 0.5276], ["H", "2i", 0.2403, 0.7892, 0.7818], ["H", "2i", 0.2846, 0.3077, 0.8121], ["H", "2i", 0.3629, 0.4875, 0.0963], ["H", "2i", 0.4495, 0.2944, 0.9585], ["H", "2i", 0.4802, 0.5215, 0.2962], ["H", "2i", 0.4816, 0.0683, 0.1808], ["N", "2i", 0.0093, 0.0941, 0.6158], ["Cl", "2i", 0.4276, 0.7792, 0.6028]], "relaxed_in": "r²SCAN+rVV10", "starting_structure": "a measured one from the Crystallography Open Database"}, "ground_state": {"method": "r²SCAN+rVV10", "program": "dft", "energy_above_hull_meV_per_atom": 204, "magnetic_order": "none"}, "notes_on_the_results": {"notes": ["By Löwdin's projections, Cl's p orbital along the axis of Vzz holds 1.84 electrons, and the two across it 1.94 each on average. These counts move charge from anions to cations, so they compare only between sites with like neighbours, and to about 0.03 electron. In our tests an imbalance of under 0.2 electron followed the gradient poorly.", "Where the asymmetry is near 1, Vzz's sign and axis say little.", "The remaining notes are on the crystal's structure and ground state.", "Its volume ends 5% smaller than in the measured structure from which it began. The calculation leaves out thermal and zero-point expansion.", "In our tests on crystals of molecules, so narrow a gap in r²SCAN+rVV10 was typically 25 to 40% narrower than HSE06's, which may itself be too narrow."]}, "run_times": {"this_property": ["r²SCAN+rVV10 single point with electric field gradients (54 atoms, 80 k-points): 21 s on 16 vCPUs (AMD EPYC).", "r²SCAN+rVV10 single point (54 atoms, 80 k-points): 33 s on 16 vCPUs (AMD EPYC).", "Together these used 14 vCPU-minutes."]}}